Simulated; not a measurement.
{"formula": "VSb4O12", "space_group": "P1", "property": "Bader charges", "method": {"name": "r²SCAN+U (U = 1 eV on V), with Bader's analysis of the density", "program": "our DFT code", "known_error": "In our tests on over 100 crystals, our DFT code's and VASP's mean charges of an element differed by 0.01 e in the median, and by about 0.3 e at most, in perchlorates, where our DFT code's match a calculation with all the electrons."}, "notes": ["Sites are numbered by element in the order of the structure's list, and are given only where an element's atoms differ by 0.05 e or more.", "A Bader charge is not an oxidation state: in a salt it's usually smaller, and in an alloy it also counts how the atoms share the space.", "Our own script averages the atoms' charges, and gives any maximum of the density on a bond between two like atoms of a non-metal or metalloid to those atoms.", "The values leave out spin–orbit coupling.", "The remaining notes are on the crystal's structure and ground state.", "r²SCAN+U can choose the wrong magnetic order, or give one to a crystal that really has none.", "A U can give moments to a compound with one d electron that really has none, as it does the metal SrVO₃, and VO₂, whose ions really pair."], "caution": "The crystal's structure or ground state is in some doubt; see the notes after the results.", "structure": {"cell": {"a": 5, "b": 5.42, "c": 7.556, "alpha": 94.93, "beta": 90.15, "gamma": 91}, "sites": [["V", "1a", -0.0016, 0.0001, 0.0013], ["Sb", "1a", 0.0132, 0.3968, 0.3084], ["Sb", "1a", 0.4985, 0.8635, 0.7654], ["Sb", "1a", 0.5151, 0.8715, 0.3021], ["Sb", "1a", 0.9983, 0.3925, 0.776], ["O", "1a", 0.1556, 0.3839, 0.5473], ["O", "1a", 0.1854, 0.7005, 0.8747], ["O", "1a", 0.1938, 0.0589, 0.2128], ["O", "1a", 0.2852, 0.1556, 0.8647], ["O", "1a", 0.3271, 0.5664, 0.2211], ["O", "1a", 0.3581, 0.8881, 0.536], ["O", "1a", 0.6663, 0.5452, 0.7264], ["O", "1a", 0.6708, 0.8675, 0.0295], ["O", "1a", 0.6985, 0.1901, 0.3491], ["O", "1a", 0.8333, 0.0511, 0.7535], ["O", "1a", 0.8348, 0.7036, 0.3583], ["O", "1a", 0.9076, 0.3363, 0.0389]], "relaxed_in": "r²SCAN+U (U = 1 eV on V)", "starting_structure": "a calculated one from the Materials Project"}, "values": {"mean_charges_e": {"V": 2.18, "Sb": 3.12, "O": -1.22}, "charges_of_unlike_sites_e": {"O1": -1.23, "O2": -1.26, "O3": -1.19, "O4": -1.2, "O5": -1.22, "O6": -1.25, "O7": -1.24, "O8": -1.16, "O9": -1.24, "O10": -1.25, "O11": -1.27, "O12": -1.17}, "mean_basin_volumes_Å3": {"V": 7.1, "Sb": 9.1, "O": 13.4}}, "ground_state": {"method": "r²SCAN+U", "program": "our DFT code", "energy_above_hull_meV_per_atom": 69, "magnetic_order": "ferromagnetic", "kind_of_order_is_decided_in_this_method": false}, "notes_on_the_results": {"notes": ["The remaining notes are on the crystal's structure and ground state.", "The magnetic order is undecided, since the lowest states are too close to rank with confidence."]}, "run_times": {"this_property": ["Our DFT code, r²SCAN+U single point with Bader charges (17 atoms, 192 k-points, spin-polarised): 74 s on 16 vCPUs (AMD EPYC)."]}}